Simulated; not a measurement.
{"formula": "SiS2", "space_group": "P-3m1", "property": "Bader charges", "method": {"name": "r²SCAN+rVV10, with Bader's analysis of the density", "program": "our DFT code", "known_error": "In our tests on over 100 crystals, our DFT code's and VASP's mean charges of an element differed by 0.01 e in the median, and by about 0.3 e at most, in perchlorates, where our DFT code's match a calculation with all the electrons."}, "notes": ["A Bader charge is not an oxidation state: in a salt it's usually smaller, and in an alloy it also counts how the atoms share the space.", "Our own script averages the atoms' charges, and gives any maximum of the density on a bond between two like atoms of a non-metal or metalloid to those atoms.", "The remaining notes are on the crystal's structure and ground state.", "The gap in r²SCAN+rVV10 is typically 20 to 30% too narrow, by our tests."], "caution": "The crystal's structure or ground state is in some doubt; see the notes after the results.", "values": {"mean_charges_e": {"Si": 2.55, "S": -1.28}, "mean_basin_volumes_Å3": {"Si": 5.3, "S": 24.8}}, "structure": {"cell": {"a": 3.281, "c": 5.894}, "sites": [["Si", "1a", 0, 0, 0], ["S", "2d", "1/3", "2/3", 0.2229]], "relaxed_in": "r²SCAN+rVV10", "starting_structure": "a calculated one from the Open Quantum Materials Database"}, "ground_state": {"method": "r²SCAN+rVV10", "program": "our DFT code", "energy_above_hull_meV_per_atom": 98, "magnetic_order": "none"}, "notes_on_the_results": {"notes": ["The remaining notes are on the crystal's structure and ground state.", "The crystal lies 98 meV per atom above another structure of this formula, one from the Materials Project in space group P2_1/c."]}, "run_times": {"this_property": ["Our DFT code, r²SCAN+rVV10 single point with Bader charges (3 atoms, 847 k-points): 8 s on 4 vCPUs (AMD EPYC)."]}}